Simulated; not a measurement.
{"formula": "Mg3IrAl3Ge2", "space_group": "P-62m", "property": "Bader charges", "method": {"name": "r²SCAN, with Bader's analysis of the density", "program": "our DFT code", "known_error": "In our tests on over 100 crystals, our DFT code's and VASP's mean charges of an element differed by 0.01 e in the median, and by about 0.3 e at most, in perchlorates, where our DFT code's match a calculation with all the electrons."}, "notes": ["A Bader charge is not an oxidation state: in a salt it's usually smaller, and in an alloy it also counts how the atoms share the space.", "Our own script averages the atoms' charges, and gives any maximum of the density on a bond between two like atoms of a non-metal or metalloid to those atoms.", "Electrons between the atoms, as in an electride, count as an atom's unless the density has a maximum there.", "The values leave out spin–orbit coupling."], "values": {"mean_charges_e": {"Mg": 1.61, "Ir": -4.59, "Al": 1.64, "Ge": -2.59}, "mean_basin_volumes_Å3": {"Mg": 6.2, "Ir": 40.5, "Al": 8.9, "Ge": 35.5}}, "structure": {"cell": {"a": 6.751, "c": 3.968}, "sites": [["Mg", "3f", 0.4004, 0, 0], ["Ir", "1a", 0, 0, 0], ["Al", "3g", 0.7595, 0, 0.5], ["Ge", "2d", "1/3", "2/3", 0.5]], "relaxed_in": "r²SCAN", "starting_structure": "a calculated one from the Alexandria database"}, "ground_state": {"method": "r²SCAN", "program": "our DFT code", "energy_above_hull_meV_per_atom": 70, "magnetic_order": "none"}, "run_times": {"this_property": ["Our DFT code, r²SCAN single point with Bader charges (9 atoms, 832 k-points): 32 s on 4 vCPUs (AMD EPYC)."]}}